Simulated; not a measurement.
{"formula": "CsBr", "space_group": "Pm-3m", "property": "spin–orbit splittings at the band edges", "method": {"name": "r²SCAN with spin–orbit coupling", "program": "dft", "known_error": "In our tests on 11 semiconductors with no atom heavier than tellurium, r²SCAN's split-off energies were typically 5% under the measured ones (in Carrier and Wei, arXiv:cond-mat/0403409), while its gaps are usually too narrow, and its spin splittings have had only one test against measurement (Sakano et al., arXiv:1205.3005)."}, "notes": ["The bands, and so the gap, were made self-consistent with spin–orbit coupling, with no atom moved.", "The crystal has an inversion, which with time reversal keeps every level twofold, so no band's spins are split.", "The remaining notes are on the crystal's structure and ground state.", "The gap of a halide in r²SCAN+rVV10 is typically 25 to 35% too narrow, by our tests."], "caution": "The crystal's structure or ground state is in some doubt; see the notes after the results.", "values": {"r²SCAN_gap_without_the_coupling_eV": 5.38, "r²SCAN_gap_with_the_coupling_eV": 5.2, "valence_top_at": "Γ", "conduction_bottom_at": "Γ", "valence_split_off_energy_eV": 0.55, "valence_spin_splitting_meV": 0, "valence_spin_splitting_coefficient_α_eV_Å": 0, "conduction_spin_splitting_meV": 0, "conduction_spin_splitting_coefficient_α_eV_Å": 0}, "measured": ["The measured band gap is 7.3 eV, at an unstated temperature, taken here to be of the form with space group Pm-3m (quoted by Aguado et al., arXiv:cond-mat/9809176, 1998).", "A measured gap includes the effects of vibrations and of spin–orbit coupling, which usually narrow it, and an optical one is lower again by the exciton's binding. Where the gap is indirect, a value that isn't said to be direct or indirect may be the lowest direct gap.", "Measured: band gap 7.3 eV.", "Measured: band gap 7.18 eV."], "structure": {"cell": {"a": 4.261}, "sites": [["Cs", "1a", 0, 0, 0], ["Br", "1b", 0.5, 0.5, 0.5]], "relaxed_in": "r²SCAN+rVV10", "starting_structure": "a measured one from the Crystallography Open Database"}, "ground_state": {"method": "r²SCAN+rVV10", "program": "dft", "energy_above_hull_meV_per_atom": 0, "magnetic_order": "none"}, "notes_on_the_results": {"notes": ["Without the coupling, the valence edge at Γ is a threefold level. With it, the edge there is fourfold, counting spins, and a twofold level lies 552 meV lower, which is the split-off energy.", "Without the coupling, the conduction edge isn't a threefold level that lies clear of the other bands, so it gets no split-off energy.", "The remaining notes are on the crystal's structure and ground state.", "Only estimates put some other structures of this formula higher, so one may still be lower. They rest on stored DFT results in the DFT code's r²SCAN, shifted by a fit to the scale of the DFT code's r²SCAN+rVV10. Only the shift depends on structures that a learned potential relaxed."]}, "run_times": {"this_property": ["r²SCAN single point, 2 runs (2 atoms): 4 s (108 k-points) and 5 s (500 k-points) on 4 vCPUs (AMD EPYC).", "r²SCAN single point with band energies, 2 runs (2 atoms, 108 k-points): 4 s (bands at 2 k-points) and 5 s (bands at 48 k-points) on 4 vCPUs (AMD EPYC).", "r²SCAN+SOC single point with band energies (2 atoms, 108 k-points, with a search for the band edges over many further k-points): 7 s on 4 vCPUs (AMD EPYC).", "Together these used 1.7 vCPU-minutes."]}}